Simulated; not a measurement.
{"material": "amorphous Si₅₀N₃₅H₁₅ at 2.273 g/cm³", "family": "covalent amorphous films", "design": {"base": "Si", "second": "N", "second_percent": 35, "third": "H", "third_percent": 15, "fourth": null, "fourth_percent": 0, "packing": 86}, "nominal_atomic_percent": {"H": 15.0, "N": 35.0, "Si": 50.0}, "method": "One cell of this glass, which learned potentials quenched from the melt and DFT then relaxed. One cell's values scatter about the glass's. Springs hindered gas molecules from forming while it was hot, and where there is Si they also hinder any O from bonding to C or H. The density is an input. So fast a quench leaves far more dangling bonds than a real film has, and the composition may really crystallise or unmix. VASP then calculated the cells in r²SCAN+rVV10 at one k-point, without spin. A cell counts as relaxed if no force is over 0.15 eV/Å. A learned potential proposes how the ions follow a strain or a field, and directions in which it slides are pinned. That can leave one cell's modulus a fifth too high. The moduli are Voigt's averages, an upper bound. Neighbours are counted within 0.4 Å of the sum of their covalent radii but not across four-membered rings, and their means are over the atoms other than hydrogen. The mean bond length averages each kind of bond's median, and leaves out bonds to hydrogen. The formation energy is from the elements' crystals and molecules, whose runs had their own cutoff and k-meshes, with no correction. The electrons' responses are plain r²SCAN's. The spectrum is of independent electrons on a finer mesh, with the empty bands raised by HSE06's shift. The index is at 633 nm, from ε∞ in a finite field, with that spectrum's dispersion. A defect's absorption can pull a cell's index below √ε∞.", "check_against_measurements": {"summary": "Against measurements on deposited films, at their measured densities, this method's mean error, and its root-mean-square error in a change, were: Young's modulus 15% high and 31% (9 cases, and 4 with no value); index 31% high and 76% (10 cases, and 7 with no value); dielectric constant κ 4% low and 23% (13 cases, and 1 with no value). Over amorphous materials of all sorts, they were 1% high and 2% for 50 bond lengths, and 1% high and 13% for 53 coordination numbers. The index did no better than predicting no change. No formation energy or thermal conductivity was compared.", "properties": {"Young's modulus": {"bar": "missed, with an error in a change of 31%, against a bar of 22% and 143% for predicting no change", "least_change_taken_as_resolved": "37%"}, "dielectric constant κ": {"bar": "missed, with an error in a change of 23%, against a bar of 15% and 40% for predicting no change", "least_change_taken_as_resolved": "27%"}, "mean bond length": {"bar": "missed, with an error in a change of 2.7% among films, against a bar of 2% and 22% for predicting no change", "least_change_taken_as_resolved": "4%"}, "mean coordination number": {"bar": "missed, with an error in a change of 13% (15% among films), against a bar of 10% and 69% for predicting no change", "least_change_taken_as_resolved": "17%"}}, "failed": {"refractive index": "an error in a change of 76%, against a bar of 3.5% and 18% for predicting no change"}}, "atoms_in_the_cell": {"H": 17, "N": 39, "Si": 56}, "density_g_per_cm3": 2.273, "youngs_modulus_gpa": 126.508, "mean_coordination": 3.558, "mean_bond_length_angstrom": 1.931, "formation_energy_ev_per_atom": -0.536, "pressure_gpa": -3.382, "bulk_modulus_gpa": 78.46, "shear_modulus_gpa": 51.373, "failures": [], "structure_from_the_learned_potential": {"cubic_cell_side_angstrom": 11.599, "positions_angstrom": {"H": [[10.431, 10.643, 5.112], [7.146, 4.493, 4.955], [2.02, 5.347, 8.229], [5.005, 3.505, 6.436], [8.435, 9.422, 5.537], [6.4, 4.938, 2.463], [5.18, 6.07, 7.664], [9.37, 0.327, 2.236], [10.088, 1.666, 4.156], [8.877, 1.239, 8.604], [8.705, 0.133, 6.395], [9.688, 9.275, 1.978], [4.686, 1.44, 7.637], [4.245, 5.36, 5.659], [1.267, 0.897, 5.291], [8.331, 0.225, 10.699], [4.635, 6.977, 5.56]], "N": [[11.005, 6.986, 2.326], [0.326, 6.714, 11.337], [6.886, 4.819, 1.579], [11.105, 4.9, 7.716], [9.63, 2.415, 3.64], [10.69, 9.154, 10.099], [1.764, 5.439, 3.746], [1.123, 6.221, 5.987], [10.143, 2.421, 0.835], [0.593, 2.394, 8.202], [10.496, 5.111, 4.423], [1.002, 1.467, 1.995], [7.99, 4.168, 5.391], [0.542, 4.376, 1.445], [10.338, 8.194, 4.392], [8.36, 6.578, 3.045], [9.696, 6.402, 9.672], [7.989, 7.283, 0.279], [5.576, 3.514, 9.005], [9.599, 5.126, 0.763], [10.39, 3.529, 10.033], [8.351, 4.19, 8.342], [10.362, 9.221, 7.369], [7.951, 8.582, 9.326], [7.482, 2.002, 1.677], [9.871, 2.899, 6.324], [2.259, 8.263, 4.576], [1.291, 10.195, 8.907], [1.31, 10.619, 0.073], [0.469, 9.913, 2.68], [7.109, 2.052, 7.059], [6.873, 5.959, 9.693], [0.527, 7.42, 8.581], [0.846, 3.437, 5.622], [1.133, 2.394, 11.049], [4.022, 6.248, 5.226], [2.738, 1.072, 9.251], [10.939, 0.477, 10.02], [7.694, 3.521, 11.001]], "Si": [[9.51, 3.699, 4.771], [7.079, 4.245, 9.531], [2.354, 2.261, 7.966], [2.677, 9.388, 11.589], [9.405, 3.625, 11.441], [11.547, 2.164, 9.8], [5.453, 6.683, 8.999], [2.872, 11.024, 8.791], [2.459, 2.271, 2.783], [2.099, 2.135, 5.375], [0.518, 8.991, 7.833], [2.856, 2.08, 10.715], [3.245, 11.188, 3.016], [10.022, 9.334, 5.658], [7.111, 7.821, 3.21], [5.994, 10.104, 6.951], [3.816, 3.774, 9.405], [0.574, 4.976, 4.9], [9.27, 0.173, 9.535], [6.656, 3.287, 0.819], [1.254, 11.296, 1.732], [11.387, 3.321, 6.994], [6.84, 8.412, 0.961], [4.583, 10.056, 10.235], [9.156, 1.785, 2.112], [4.141, 0.562, 4.932], [6.238, 8.873, 8.896], [1.956, 9.292, 6.036], [2.05, 4.555, 2.307], [10.829, 8.702, 2.719], [8.144, 7.039, 10.151], [0.835, 6.005, 7.649], [2.4, 6.607, 4.862], [8.209, 5.935, 1.389], [4.404, 2.066, 1.155], [5.017, 7.434, 2.152], [3.66, 5.921, 10.311], [6.036, 10.527, 0.463], [7.269, 0.494, 6.317], [4.25, 9.592, 1.739], [5.548, 2.624, 7.509], [2.034, 7.144, 11.441], [6.264, 0.765, 1.908], [6.33, 0.045, 4.19], [0.28, 2.684, 0.962], [3.736, 10.611, 6.656], [9.4, 9.52, 8.899], [1.726, 9.726, 3.861], [8.28, 3.32, 6.87], [11.181, 5.807, 1.058], [9.99, 6.602, 3.705], [0.245, 10.575, 10.26], [9.899, 4.813, 8.912], [11.11, 7.416, 9.986], [6.862, 9.454, 4.858], [3.61, 5.868, 1.09]]}}, "structure_relaxed_by_dft": {"cubic_cell_side_angstrom": 11.599, "positions_angstrom": {"H": [[10.438, 10.674, 5.098], [7.131, 4.48, 4.937], [2.023, 5.337, 8.222], [5.026, 3.573, 6.42], [8.429, 9.488, 5.644], [6.428, 4.935, 2.491], [5.124, 6.154, 7.678], [9.417, 0.296, 2.218], [10.009, 1.627, 4.177], [8.879, 1.228, 8.633], [8.722, 0.138, 6.426], [9.696, 9.285, 1.924], [4.654, 1.455, 7.532], [4.271, 5.469, 5.77], [1.288, 0.85, 5.281], [8.373, 0.241, 10.761], [4.597, 7.096, 5.576]], "N": [[11.011, 6.995, 2.333], [0.311, 6.706, 11.331], [6.925, 4.795, 1.616], [11.093, 4.887, 7.692], [9.631, 2.397, 3.625], [10.712, 9.15, 10.087], [1.792, 5.405, 3.744], [1.107, 6.198, 5.967], [10.142, 2.425, 0.824], [0.596, 2.394, 8.191], [10.49, 5.109, 4.409], [0.997, 1.449, 1.973], [7.977, 4.149, 5.37], [0.527, 4.379, 1.44], [10.308, 8.228, 4.38], [8.36, 6.594, 3.038], [9.687, 6.392, 9.66], [7.975, 7.272, 0.277], [5.566, 3.509, 8.994], [9.606, 5.13, 0.758], [10.386, 3.528, 10.016], [8.342, 4.185, 8.33], [10.372, 9.256, 7.371], [7.968, 8.586, 9.328], [7.499, 1.978, 1.661], [9.851, 2.893, 6.309], [2.189, 8.255, 4.546], [1.312, 10.191, 8.906], [1.343, 10.591, 0.078], [0.475, 9.919, 2.687], [7.088, 2.05, 7.05], [6.869, 5.96, 9.677], [0.505, 7.408, 8.555], [0.821, 3.407, 5.595], [1.13, 2.408, 11.046], [3.993, 6.329, 5.316], [2.743, 1.084, 9.254], [10.967, 0.469, 10.017], [7.704, 3.547, 10.996]], "Si": [[9.506, 3.69, 4.748], [7.071, 4.243, 9.523], [2.365, 2.271, 7.958], [2.712, 9.348, 0.005], [9.41, 3.633, 11.435], [11.549, 2.171, 9.792], [5.445, 6.714, 9.026], [2.892, 11.035, 8.791], [2.436, 2.252, 2.779], [2.09, 2.123, 5.344], [0.526, 8.993, 7.836], [2.839, 2.067, 10.727], [3.263, 11.207, 3.016], [10.023, 9.37, 5.657], [7.075, 7.803, 3.216], [6.009, 10.077, 6.953], [3.821, 3.763, 9.448], [0.576, 4.952, 4.879], [9.289, 0.175, 9.581], [6.679, 3.282, 0.82], [1.276, 11.288, 1.727], [11.375, 3.299, 6.975], [6.81, 8.4, 0.965], [4.573, 10.091, 10.228], [9.174, 1.756, 2.093], [4.143, 0.556, 4.968], [6.25, 8.912, 8.926], [1.961, 9.274, 6.029], [2.053, 4.538, 2.283], [10.824, 8.718, 2.696], [8.142, 7.035, 10.154], [0.833, 5.986, 7.63], [2.386, 6.605, 4.85], [8.22, 5.931, 1.388], [4.403, 2.031, 1.174], [5.017, 7.391, 2.17], [3.657, 5.918, 10.317], [6.002, 10.51, 0.486], [7.282, 0.487, 6.308], [4.254, 9.565, 1.788], [5.525, 2.647, 7.476], [2.021, 7.112, 11.445], [6.293, 0.739, 1.912], [6.352, 0.035, 4.194], [0.278, 2.686, 0.964], [3.759, 10.567, 6.67], [9.416, 9.53, 8.911], [1.732, 9.761, 3.873], [8.268, 3.315, 6.859], [11.18, 5.813, 1.062], [9.983, 6.614, 3.705], [0.275, 10.564, 10.267], [9.892, 4.809, 8.894], [11.104, 7.404, 9.976], [6.876, 9.454, 4.857], [3.599, 5.863, 1.099]]}}, "run_times": ["melt and quenches on learned NEPs in LAMMPS, and an anneal on PET-MAD-S 1.6, 6 runs (112 atoms): 2,722 to 2,880 s each on 4 vCPUs (Intel Xeon).", "r²SCAN+rVV10 relaxation in VASP, 6 runs (112 atoms): 470 to 1,614 s each on 16 vCPUs (AMD EPYC, Intel Xeon).", "r²SCAN response to a field in VASP, 4 runs (112 atoms): 1,393 to 2,874 s each on 16 vCPUs (AMD EPYC, Intel Xeon).", "r²SCAN response to a field in VASP (again, by damped steps, as the Born charges had missed their sum rule), 2 runs (112 atoms): 1,829 to 5,872 s each on 16 vCPUs (AMD EPYC, Intel Xeon).", "r²SCAN+rVV10 force constants in VASP, 4 runs (112 atoms): 749 to 994 s each on 16 vCPUs (AMD EPYC, Intel Xeon).", "r²SCAN+rVV10 elastic constants in VASP, 6 runs (112 atoms): 845 to 2,020 s each on 16 vCPUs (AMD EPYC, Intel Xeon).", "HSE06 levels in VASP, 4 runs (112 atoms): 119 to 176 s each on 16 vCPUs (AMD EPYC, Intel Xeon).", "r²SCAN optical spectrum in VASP, 4 runs (112 atoms): 587 to 906 s each on 16 vCPUs (AMD EPYC)."]}